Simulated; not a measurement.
{"subject": "Diffusion of one W adatom on Ag(111) under 3% of biaxial compression", "series": ["Adatoms on Ag(111) under 3% of biaxial compression, in which the adatom changes", "W adatoms on Ag(111), under strain, in which the biaxial strain changes"], "substrate": "The cell has Ag₆₄ and one adatom, in 11.19 × 11.19 Å at 60°, and is 22.6 Å high. It was cut from the fcc crystal (a = 4.077 Å in r²SCAN+rVV10), with close-packed rows along x, and its lowest 32 atoms are held. The clean slab was relaxed in each semilocal method, also from one random shake, which found nothing lower by over 0.02 eV. No other reconstruction was tried, whatever the real face does.", "method": {"r²SCAN+rVV10": "Plane-wave PAW in the DFT code, with a cutoff of 450 eV (the middle of a smooth one), 3 × 3 k-points centred on Γ, Gaussian smearing of 0.15 eV extrapolated to zero, and a dipole correction. Spin is collinear, with a free moment. Each site and saddle is converged to 0.03 eV/Å on DFT's own forces, and each saddle's DFT curvature along its path is negative or nearly zero, unless a doubt says otherwise. Forces had an SCF tolerance of 1e-6 eV an atom, which is looser than the default. Each energy had the default, and the program's search for lower electronic states.", "PBEsol": "Converged in the same way at its own lattice constant (-0.6%), with a cutoff of 420 eV. Its points began at r²SCAN+rVV10's, and it had no search of its own for other sites or paths.", "RPBE": "Converged in the same way at its own lattice constant (+3.3%), with a cutoff of 420 eV. Its points began at r²SCAN+rVV10's, and it had no search of its own for other sites or paths.", "search": "The learned potential PET-MAD-S v1.6.0 and then PET-OMat-S v1.0.0, corrected to this case's 16 r²SCAN+rVV10 points, proposed the structures. From 6 unlike places it found 2 sites and traced 1 path between sites, and 6 exchanges with one surface atom, of which DFT followed the lowest if it came within about 0.6 eV of the hops. Every energy here is DFT's, but which sites a saddle joins, and the stability of each point in other directions, rest on that corrected potential. An exchange that DFT didn't follow can still end far below the adatom's lowest site.", "left_out": "The energies have no zero-point or thermal part, and no spin–orbit coupling. The cell is neutral, and the surface has no defects but those named."}, "known_errors": ["No measurement on a strained, capped, alloyed or partly covered metal was compared. Against 87 measured barriers on flat faces, mostly of metals, r²SCAN+rVV10's median error is 26% (0.08 eV), more often too high than too low, which misses our mark of 20%. Between cases that share an adatom or a substrate and differ by over 0.1 eV, it has the right order in 169 of 186 pairs, with a mean error of 47% of the mean difference. The measurements have errors too, and those of different laboratories sometimes differ severalfold. On the 67 that all three have, the median errors are 25% in r²SCAN+rVV10, 26% in PBEsol and 19% in RPBE.", "Against 26 measured adsorption energies of metal atoms, nearly all on metals, r²SCAN+rVV10's median error is 26% (0.53 eV; always guessing the measured median gives 15%), and it binds too strongly in 21. That misses our mark of 10%.", "A harder search from other starts, begun on another potential, was made for 24 random cases of this sort. It changed none of 31 barriers by over 0.03 eV, and 2 more had a value in only one of the searches. Rearranged structures are only met by chance, and it met one over 0.1 eV below the usual search's lowest in 1 of those cases. In one its lowest site was 1.6 eV (20%) higher.", "In 15 random cases on flat metals, two more layers with a finer k-mesh and more vacuum changed barriers by a mean of 0.01 eV (2% of their mean size) and at most 0.03 eV, and adsorption energies by a mean of 0.04 eV (1% or less of their mean size) and at most 0.14 eV. In 1 case the larger cell gave no barrier. In one more the two cells' lowest sites were unlike structures, 2.8 eV apart.", "In 11 random cases on flat metals, a wider cell changed barriers by a mean of 0.01 eV (3% of their mean size) and at most 0.07 eV, and adsorption energies by a mean of 0.04 eV (1% of their mean size) and at most 0.11 eV. In one more the two cells' lowest sites were unlike structures, 1.1 eV apart."], "meanings": "An adsorption energy is from the clean slab and the free atom, and is negative where the atom binds. A barrier for hopping is the highest saddle on the lowest route that was found from the adatom's lowest site to a copy of it, less that site's energy. A structure counts as rearranged, and not as a site, if an atom of the slab has left its place, or if the adatom lies over 2 Å below where it would touch the slab from above (by covalent radii).", "energies_eV": {"barrier for hopping, in the easiest direction": {"r²SCAN+rVV10": 0.024, "PBEsol": 0.023, "RPBE": 0.017}, "adsorption energy": {"r²SCAN+rVV10": -2.236, "PBEsol": -2.601, "RPBE": -1.752}}, "agreement_between_methods": ["The barrier for hopping spans 0.007 eV among these 3 methods, or 33% of their mean size.", "The adsorption energy spans 0.849 eV among these 3 methods, or 39% of their mean size.", "They agree on the sign of each energy that more than one of them gives."], "rates_per_second": {"about": "At 25, 100, 250 and 400 °C, for crossing one copy of that saddle from the site that its barrier counts from, by transition-state theory with no tunnelling or recrossing. Every method takes r²SCAN+rVV10's prefactors, which treat the adatom alone, on a held slab, as a quantum harmonic oscillator. The prefactors haven't been checked against measurements, and an error of 0.1 eV in a barrier changes a rate 49-fold at 25 °C and 5.6-fold at 400 °C.", "hopping, in the easiest direction": {"prefactor": "1.0e12, 1.0e12, 1.0e12, 1.0e12 (from vibrations of 1.3, 1.3 and 2.9 THz at the site, and 1.6 and 2.9 THz across the saddle)", "note": "The barrier is under 3 kT from 25 °C in r²SCAN+rVV10, PBEsol and RPBE. The motion is then no longer by separate hops, and the rate is only a scale.", "r²SCAN+rVV10": "3.9e11, 4.7e11, 5.9e11, 6.6e11", "PBEsol": "4.1e11, 4.9e11, 6.0e11, 6.7e11", "RPBE": "5.2e11, 5.9e11, 6.9e11, 7.5e11", "fastest_over_slowest": "1.3, 1.2, 1.2, 1.1"}}, "routes_in_r²SCAN+rVV10": {"barrier for hopping, in the easiest direction": "Routes of this height span the whole plane. On the corrected potential one of them has 2 moves, of 1.6 and 1.6 Å, and advances by (2.8, 0.0) Å."}, "sites_and_saddles_in_r²SCAN+rVV10": {"lowest site": {"place": "an fcc hollow (above no atom of the second layer)", "nearest_neighbours_A": "3 Ag at 2.77", "height_over_the_clean_slab's_outermost_atom_A": 2.18, "most_displaced_atom_of_the_slab": "Ag, by 0.05 Å", "adatom's_Bader_charge_e": 0.25, "adatom's_Hirshfeld_moment_muB": 4.41, "cell's_moment_muB": 5.27, "change_in_the_work_function_eV": -0.35, "atoms_around_the_adatom_A": "W 0.00 0.00 0.00; Ag 0.00 1.64 -2.22; Ag 1.43 -0.83 -2.22; Ag -1.43 -0.83 -2.22; Ag 2.79 1.61 -2.14; Ag -2.79 1.61 -2.14; Ag 0.00 -3.23 -2.14"}, "saddle of the hop": {"energy_over_the_lowest_site_eV": 0.024, "place": "0.2 Å from a bridge", "nearest_neighbours_A": "2 Ag at 2.72, 1 Ag at 2.96", "height_over_the_clean_slab's_outermost_atom_A": 2.17, "most_displaced_atom_of_the_slab": "Ag, by 0.15 Å", "adatom's_Bader_charge_e": 0.25, "adatom's_Hirshfeld_moment_muB": 4.4, "cell's_moment_muB": 5.24, "change_in_the_work_function_eV": -0.35, "adatom's_rough_share_of_the_motion_along_the_path": 0.88, "atoms_around_the_adatom_A": "W 0.00 0.00 0.00; Ag 0.52 -1.39 -2.28; Ag -0.94 1.14 -2.28; Ag 1.86 1.07 -2.04; Ag -2.26 -1.31 -2.02; Ag 3.30 -1.34 -2.14; Ag 0.49 3.52 -2.14"}, "other site 1": {"energy_over_the_lowest_site_eV": 0.012, "place": "an hcp hollow (above an atom of the second layer)", "nearest_neighbours_A": "3 Ag at 2.77", "height_over_the_clean_slab's_outermost_atom_A": 2.2, "most_displaced_atom_of_the_slab": "Ag, by 0.05 Å", "adatom's_Bader_charge_e": 0.25, "adatom's_Hirshfeld_moment_muB": 4.43, "cell's_moment_muB": 5.28, "change_in_the_work_function_eV": -0.36, "atoms_around_the_adatom_A": "W 0.00 0.00 0.00; Ag -1.42 0.83 -2.23; Ag 0.00 -1.64 -2.23; Ag 1.43 0.82 -2.23; Ag -2.79 -1.61 -2.15; Ag 0.00 3.22 -2.15; Ag 2.79 -1.61 -2.15"}}, "clean_surface": {"work_function_eV": {"r²SCAN+rVV10": 4.52, "PBEsol": 4.64, "RPBE": 4.24}, "top_layer's_d_band_centre_from_the_Fermi_level_eV": {"r²SCAN+rVV10": {"Ag": -4.57}}}, "free_atom": {"moment_muB": {"r²SCAN+rVV10": 6.0, "PBEsol": 6.0, "RPBE": 6.0}, "note": "Each is that method's lowest state, while the real atom has 4 unpaired electrons (by ASE's table)."}, "run_times": ["r²SCAN+rVV10 relaxation of a bulk metal in the DFT code (1 atoms): 8 s on 8 vCPUs (AMD EPYC).", "r²SCAN+rVV10 relaxation of a clean slab (64 atoms): 320 s on 16 vCPUs (AMD EPYC).", "search for sites and paths on the learned potential PET-MAD-S v1.6.0 (65 atoms): 125 s on 8 vCPUs (Intel Xeon).", "r²SCAN+rVV10 single points that steer the search in the DFT code, 7 runs (65 atoms): 77 to 233 s each on 16 vCPUs (AMD EPYC, AMD EPYC 9755, Intel Xeon, Intel Xeon 6975P-C).", "search for sites and paths on the learned potential PET-OMat-S v1.0.0, corrected to the DFT points so far, 3 runs (65 atoms): 95 to 424 s each on 8 vCPUs (AMD EPYC).", "r²SCAN+rVV10 points that settle a minimum, and its search for lower states, in the DFT code, 2 runs (65 atoms): 359 to 367 s each on 16 vCPUs (Intel Xeon).", "r²SCAN+rVV10 points that settle a saddle, and its search for lower states, in the DFT code (65 atoms): 798 s on 16 vCPUs (Intel Xeon).", "r²SCAN+rVV10 single point of a clean slab, with the search for lower states, in the DFT code (64 atoms): 484 s on 16 vCPUs (AMD EPYC).", "r²SCAN+rVV10 states of a free atom in the DFT code (1 atoms): 31 s on 8 vCPUs (AMD EPYC).", "r²SCAN+rVV10 single points for the adatom's vibrations in the DFT code, 2 runs (65 atoms): 756 to 986 s each on 16 vCPUs (AMD EPYC 9755, Intel Xeon Platinum 8488C).", "PBEsol relaxation of a bulk metal in the DFT code (1 atoms): 8 s on 8 vCPUs (AMD EPYC).", "PBEsol relaxation of a clean slab, 2 runs (64 atoms): 29 to 242 s each on 16 vCPUs (AMD EPYC, Intel Xeon).", "PBEsol single point of a clean slab, with the search for lower states, in the DFT code (64 atoms): 573 s on 16 vCPUs (Intel Xeon).", "PBEsol states of a free atom in the DFT code (1 atoms): 13 s on 8 vCPUs (AMD EPYC).", "PBEsol points that settle a minimum, and its search for lower states, in the DFT code, 2 runs (65 atoms): 248 to 791 s each on 16 vCPUs (AMD EPYC, Intel Xeon).", "PBEsol points that settle a saddle, and its search for lower states, in the DFT code (65 atoms): 314 s on 16 vCPUs (AMD EPYC).", "RPBE relaxation of a bulk metal in the DFT code (1 atoms): 8 s on 8 vCPUs (AMD EPYC).", "RPBE relaxation of a clean slab, 2 runs (64 atoms): 37 to 377 s each on 16 vCPUs (AMD EPYC 9755, Intel Xeon).", "RPBE single point of a clean slab, with the search for lower states, in the DFT code (64 atoms): 329 s on 16 vCPUs (AMD EPYC).", "RPBE states of a free atom in the DFT code (1 atoms): 13 s on 8 vCPUs (AMD EPYC).", "RPBE points that settle a minimum, and its search for lower states, in the DFT code, 2 runs (65 atoms): 237 to 320 s each on 16 vCPUs (Intel Xeon).", "RPBE points that settle a saddle, and its search for lower states, in the DFT code (65 atoms): 412 s on 16 vCPUs (Intel Xeon)."]}